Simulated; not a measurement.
{"formula": "Hf2InC", "space_group": "P6_3/mmc", "property": "dilute substitutional solute", "of": {"solute": "Ag"}, "method": {"name": "r²SCAN supercell, relaxed in a fixed cell and corrected for its strain", "program": "dft", "known_error": "In pure non-magnetic metals, plain r²SCAN missed 22 measured heats of solution by 0.13 eV on average and up to 0.5, 32 changes of volume by 0.6 Å³ and up to 3.8, with transition metals' the worst, and 18 bindings with a vacancy by 0.07 eV and up to 0.2, and all three heats at saturation were 0.3 to 0.7 eV too high; no compound was checked."}, "notes": ["One atom of Ag took the place of one of In or Hf or C in a supercell of 72 atoms that repeats every 9.9 Å, and the atoms were relaxed in the fixed cell. Each of three unlike sites was calculated.", "The values leave out spin–orbit coupling."], "structure": {"cell": {"a": 3.314, "c": 14.784}, "sites": [["Hf", "4f", "1/3", "2/3", 0.5824], ["In", "2c", "1/3", "2/3", 0.25], ["C", "2a", 0, 0, 0]], "relaxed_in": "r²SCAN", "starting_structure": "a calculated one from the Materials Project"}, "values": {"replaces": "In", "heat_of_solution_from_its_element_eV": 0.42, "chemical_potential_of_the_replaced_atom_for_that_heat_from_its_element_eV": -0.94, "heat_of_solution_at_saturation_eV": 0.63, "change_of_volume_Å3_per_solute_atom": -0.6}, "ground_state": {"method": "r²SCAN", "program": "dft", "energy_above_hull_meV_per_atom": 0, "magnetic_order": "none"}, "notes_on_the_results": {"notes": ["Its heat of solution on In is 0.42 eV, counted from fcc Ag (space group Fm-3m). That is for the growth of the host that favours the solute most, with a chemical potential, counted from the element at 0 K, of −0.94 eV for In, in equilibrium with elemental Hf and solid Hf₅In₂C₃ (structure by analogy). The heat would be 3.09 eV on Hf and 4.94 eV on C, in the growth that favours each. So those differences needn't be site preferences. The Ag prefers the site of In to that of Hf by 3.61 eV where the host is grown poorest in In, the site of In to that of Hf by 1.73 eV where it is poorest in Hf, and the site of In to that of Hf by 3.09 eV where it is poorest in C. At saturation the heat on In is 0.63 eV, with chemical potentials, counted from the elements at 0 K, of 0.00 eV for Ag and −0.72 eV for In, in equilibrium with solid Hf₅In₂C₃ (structure by analogy) and solid HfAg from the Materials Project. That heat depends on how stable solid Hf₅In₂C₃ really is, for which only a predicted structure was used. The higher the heat at saturation, the less dissolves.", "With the Ag on In, relaxing moves the nearest atoms: 6 Hf by 0.01 Å inwards; 6 In by 0.08 Å inwards. The Ag stays on the site, and as nearest neighbours has 6 Hf at 3.12 Å and 6 In at 3.24 Å. By the cell's stress and the host's bulk modulus, each atom of Ag would shrink the crystal by 0.6 Å³, or 3% of a mean atom's volume. The Ag has next to no moment.", "On Hf the Ag would change the volume by +1.6 Å³, and has 3 C at 2.54 Å and 3 In at 2.95 Å. On C it would change the volume by +21.8 Å³, and has 6 Hf at 2.56 Å.", "No site between the atoms was calculated. Each cell was relaxed again after the Ag had been pushed 0.3 Å off its place, so that no symmetry could hold it. That gained no more than 0.02 eV. A lower form may still have been missed. Zero-point motion and the entropy of vibrations are left out."]}, "run_times": {"this_property": ["Choice of a supercell: 3 s on 16 vCPUs (AMD EPYC).", "r²SCAN single point, 3 runs (8 atoms, 1,296 k-points): 21 to 22 s each on 4 vCPUs, summing to 65 s.", "r²SCAN single point, 6 runs (72 atoms): from 59 s (18 k-points, spin-polarised) to 4.2 min (144 k-points) on 16 vCPUs (AMD EPYC), summing to 14 min.", "r²SCAN relaxation in a fixed cell, 9 runs (72 atoms, 18 k-points): from 39 s (4 steps) to 3.7 min (6 steps) on 16 vCPUs (AMD EPYC), summing to 16 min.", "Together these used 8.1 vCPU-hours.", "Its runs, timed or not, include those on the perfect crystal, but not any shared ones behind its elements' energies and its competing phases."]}}